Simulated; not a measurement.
{"formula": "Rb3Ho(BO3)2", "space_group": "P-3m1", "property": "band gap", "method": {"name": "HSE06, without phonons or spin–orbit coupling", "program": "our DFT code", "known_error": "In our tests on crystals other than halides to which it gave 4 to 6 eV, HSE06 missed 14 measured band gaps by 0.4 eV on average, nearly always too narrow, and 28 edges of absorption by as much, either way."}, "notes": ["Real 4f levels can lie within the gap, and absorb light below it.", "The remaining notes are on the crystal's structure and ground state.", "Ho is calculated as trivalent, with its 4f electrons held in the core, so their moment and levels are left out. Its PAW file is pslibrary's, regenerated with an added f projector that was set by agreement with VASP."], "structure": {"cell": {"a": 5.592, "c": 7.06}, "sites": [["Rb", "1a", 0, 0, 0], ["Rb", "2d", "1/3", "2/3", 0.2446], ["Ho", "1b", 0, 0, 0.5], ["B", "2d", "1/3", "2/3", 0.6872], ["O", "6i", 0.19, 0.81, 0.6874]], "relaxed_in": "r²SCAN", "starting_structure": "a calculated one from the Alexandria database"}, "values": {"band_gap_eV": 4.36, "gap_type": "direct", "valence_top_at": "Γ", "conduction_bottom_at": "Γ", "least_direct_gap_eV": 4.36}, "ground_state": {"method": "r²SCAN", "program": "our DFT code", "energy_above_hull_meV_per_atom": 0, "band_gap_eV": 3.3, "magnetic_order_without_4f_moments": "none"}, "run_times": {"this_property": ["Our DFT code, HSE06 single point with band energies (12 atoms, 36 k-points, bands at 2 k-points): 16 s on 16 vCPUs (AMD EPYC)."]}}